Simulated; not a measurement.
{"formula": "ScZr2Pd9", "space_group": "P4/mmm", "property": "orbital make-up of the electronic states", "method": {"name": "r²SCAN, with Löwdin's projections of the states", "program": "our DFT code", "known_error": "In our tests on 61 crystals, our DFT code and VASP agreed within 0.05 eV on a centre and 1 point on a share nine times in ten, but another choice of orbitals often changes a share by 10 to 60% of itself, and typically moves a centre by 0.1 eV, or by 0.3 for an early metal's d and 0.7 for a metal's p."}, "notes": ["Our DFT code projects the states on free atoms' orbitals, made orthogonal by Löwdin's method, and our own script averages over energy, so counts and shares are approximate.", "A shell's centre is the mean energy of the middle 80% of its filled states, over all its element's atoms, and its marks are the means around their 10% and 90% points. Its count includes its share of the bonds, so a formally empty shell has one too.", "Energies are from the Fermi level, and states are counted down to −12 eV, or −17 for Sc 3d and Zr 4d. A shell may have gaps between its marks, so its centre is a mean and needn't be a level. Weight in a distant band can pull a mark far out, and the centre too.", "Densities of states are of both spins, and are converged to about 5%, except beside narrow peaks and in dips. Those at the Fermi level are averaged over about 0.1 eV, so beside a steep edge they take in its tail.", "The d shell of Sc is wide enough to take in part of the neighbours' states, so its weight in the filled states and at the Fermi level can be too high."], "caution": "Some of these results are doubtful; see the notes after them.", "values": {"filled_shells": {"Sc 3d": {"electrons_per_atom": 1.7, "centre_eV": -2.73, "lower_mark_eV": -4.8, "upper_mark_eV": -0.6}, "Zr 4d": {"electrons_per_atom": 2.8, "centre_eV": -3.25, "lower_mark_eV": -5.2, "upper_mark_eV": -0.7}, "Pd 4d": {"electrons_per_atom": 9.3, "centre_eV": -3.18, "lower_mark_eV": -4.9, "upper_mark_eV": -1.3}}, "states_at_the_fermi_level_per_eV_per_atom": 0.11, "mean_states_per_eV_per_atom_in_ranges_from_the_fermi_level": {"−1.5 to 0 eV": 0.73, "−0.3 to 0 eV": 0.17, "0 to 0.3 eV": 0.096, "0 to 1.5 eV": 0.38}, "shares_at_the_fermi_level_percent": {"Zr 4d": 27, "Pd 4d": 14, "Sc 3d": 9, "the rest": 49}, "states_at_the_fermi_level_per_eV_per_atom_of_its_element": {"Sc 3d": 0.13, "Zr 4d": 0.19, "Pd 4d": 0.022}}, "structure": {"cell": {"a": 3.988, "c": 11.965}, "sites": [["Sc", "1a", 0, 0, 0], ["Zr", "2g", 0, 0, 0.33], ["Pd", "1c", 0.5, 0.5, 0], ["Pd", "2e", 0, 0.5, 0.5], ["Pd", "2h", 0.5, 0.5, 0.334], ["Pd", "4i", 0, 0.5, 0.1673]], "relaxed_in": "r²SCAN", "starting_structure": "a calculated one from the Alexandria database"}, "ground_state": {"method": "r²SCAN", "program": "our DFT code", "energy_above_hull_meV_per_atom": 0, "magnetic_order": "none"}, "notes_on_the_results": {"notes": ["Within 1.5 eV of the Fermi level the density of states, per eV and atom and averaged over about 0.1 eV, is highest (1.75) at +1.45 eV. Within 1.5 eV of the Fermi level it is lowest (0.039) at +0.85 eV.", "The rest of the states lies in shells that aren't named, such as most elements' outer s, or in no orbital, as between the atoms. At the Fermi level it is so large that the named shells are a poor description. Most metals' empty p shells aren't projected on, so their neighbours' counts and shares take in part of that weight."]}, "run_times": {"this_property": ["Our DFT code, r²SCAN single point with density of states (12 atoms, 243 k-points, 1,734-point k-mesh for the density of states): 31 s on 16 vCPUs (AMD EPYC)."]}}